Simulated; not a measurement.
{"formula": "BeMnSi2O6", "space_group": "C2/c", "property": "magnetic ground state among collinear orders", "method": {"name": "r²SCAN+U (U = 1.7 eV on Mn)", "program": "dft", "known_error": "On oxides and halides with a U in our tests, it told rightly whether a magnet has a net moment or is an antiferromagnet in 158 of 184, missed measured ordered moments by 0.3 μB on average, and gave an order to 10 of 11 that really have none. Its competing phases and elements may have used any of our builds. Put on one zero, their energies agreed within 0.13 meV per atom in nine of ten, but about one magnetic run in fifty ended in another state."}, "notes": ["The moments are spins alone, and a site's is that within a sphere whose radius is about 0.4 of its atom's shortest bond.", "A label such as O2 counts that element's sites, in the structure's order.", "In our tests on oxides of divalent Mn or Ni, the gap in r²SCAN with a U was mostly too narrow, by up to 1.8 eV."], "caution": "Some of these results are doubtful; see the notes after them.", "values": {"magnetic_order": "antiferromagnetic", "kind_of_order_is_decided_in_this_method": true, "net_moment_μB_per_formula_unit": 0.0, "site_moments_μB": {"Mn": [4.2, -4.2], "O2": [0.04, -0.04]}, "list_of_orders": [{"order": "the ground state's order (spins opposed in none of the Mn–Mn pairs at 3.50 Å, all at 5.03 Å and all at 6.71 Å)", "energy_meV_per_magnetic_atom": -0.6}, {"order": "spins opposed in none of the Mn–Mn pairs at 3.50 Å, half at 5.03 Å and half at 6.71 Å", "energy_meV_per_magnetic_atom": -0.3}, {"order": "parallel spins", "energy_meV_per_magnetic_atom": 0}, {"order": "spins opposed in half of the Mn–Mn pairs at 3.50 Å, all at 5.03 Å and half at 6.71 Å", "energy_meV_per_magnetic_atom": 0.5}, {"order": "spins opposed in all of the Mn–Mn pairs at 3.50 Å, all at 5.03 Å and none at 6.71 Å", "energy_meV_per_magnetic_atom": 1.6}]}, "structure": {"cell": {"a": 9.617, "b": 9.355, "c": 5.253, "beta": 113.98}, "sites": [["Be", "4e", 0, 0.2004, 0.25], ["Mn", "4e", 0, 0.8763, 0.25], ["Si", "8f", 0.1942, 0.4143, 0.6792], ["O", "8f", 0.0998, 0.2704, 0.5529], ["O", "8f", 0.1197, 0.0965, 0.1821], ["O", "8f", 0.1523, 0.4656, 0.9362]], "relaxed_in": "r²SCAN+U (U = 1.7 eV on Mn)", "starting_structure": "a calculated one from the Alexandria database"}, "ground_state": {"method": "r²SCAN+U", "program": "dft", "energy_above_hull_meV_per_atom": 18}, "notes_on_the_results": {"notes": ["By their coarse meshes of k-points, the list's energies can be several meV off.", "Spins are parallel out to 3.50 Å, and opposed in all of the Mn–Mn pairs at 5.03 Å and in none at 5.25 Å. The spins form alternating (100) layers, 4.4 Å apart.", "This is the lowest state found from ten collinear starts. The list's distances and energies, per Mn, are from rougher runs with fewer k-points, on the structure relaxed from parallel spins. With the full k-points, and relaxed only where that promised a gain, this state lies 0.6 meV per Mn below parallel spins. Relaxing this order promised next to no gain, so its structure is the one to which the parallel start relaxed. The list leaves out further states, from +0.7 up."]}}